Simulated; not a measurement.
{"formula": "V5Ni", "space_group": "Cmmm", "property": "altermagnetism and spin splitting", "method": {"name": "r²SCAN", "program": "dft", "known_error": "Its classing of a given order agreed with a second analysis for all 137 antiferromagnets in our tests, so it is as sure as the calculated order and structure."}, "notes": ["The remaining notes are on the crystal's structure and ground state.", "r²SCAN can give a metal moments that are too large, or that the real one lacks, and can choose the wrong order."], "values": {"is_altermagnet": false, "largest_spin_moment_within_a_sphere_μB": 0.61}, "structure": {"cell": {"a": 4.12, "b": 8.945, "c": 4.16}, "sites": [["V", "2a", 0, 0, 0], ["V", "4i", 0, 0.333, 0], ["V", "4j", 0, 0.1656, 0.5], ["Ni", "2c", 0.5, 0, 0.5]], "relaxed_in": "r²SCAN", "starting_structure": "a calculated one from the Alexandria database"}, "ground_state": {"method": "r²SCAN", "program": "dft", "energy_above_hull_meV_per_atom": 47, "magnetic_order": "antiferromagnetic"}, "notes_on_the_results": {"notes": ["In the calculated order, spins are parallel out to 4.12 Å, and opposed in all of the Ni–Ni pairs at 4.16 Å and in all of the V3–V3 pairs at 4.16 Å. An element's sites are numbered as they come in the structure. The real crystal's pattern can be another.", "It isn't an altermagnet, since a translation takes one spin's atoms to the other's, which makes the two spins' bands the same at every k-point. None of the orders that were searched is one."]}}